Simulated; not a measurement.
{"formula": "LaAcTh2As4", "space_group": "P2/m", "property": "Bader charges", "method": {"name": "r²SCAN+rVV10, with Bader's analysis of the density", "program": "our DFT code", "known_error": "In our tests on over 100 crystals, our DFT code's and VASP's mean charges of an element differed by 0.01 e in the median, and by about 0.3 e at most, in perchlorates, where our DFT code's match a calculation with all the electrons."}, "notes": ["A Bader charge is not an oxidation state: in a salt it's usually smaller, and in an alloy it also counts how the atoms share the space.", "Our own script averages the atoms' charges, and gives any maximum of the density on a bond between two like atoms of a non-metal or metalloid to those atoms.", "Electrons between the atoms, as in an electride, count as an atom's unless the density has a maximum there.", "The values leave out spin–orbit coupling."], "values": {"mean_charges_e": {"La": 1.59, "Ac": 1.72, "Th": 1.92, "As": -1.79}, "mean_basin_volumes_Å3": {"La": 23.6, "Ac": 26.1, "Th": 23.8, "As": 33.3}}, "structure": {"cell": {"a": 7.491, "b": 4.327, "c": 7.536, "beta": 109.3}, "sites": [["La", "1a", 0, 0, 0], ["Ac", "1e", 0.5, 0.5, 0], ["Th", "1f", 0, 0.5, 0.5], ["Th", "1g", 0.5, 0, 0.5], ["As", "2m", 0.2412, 0, 0.7342], ["As", "2n", 0.2505, 0.5, 0.2627]], "relaxed_in": "r²SCAN+rVV10", "starting_structure": "a calculated one from the Alexandria database"}, "ground_state": {"method": "r²SCAN+rVV10", "program": "our DFT code", "energy_above_hull_meV_per_atom": 2, "magnetic_order": "none"}, "run_times": {"this_property": ["Our DFT code, r²SCAN+rVV10 single point with Bader charges (8 atoms, 384 k-points): 19 s on 16 vCPUs (Intel Xeon)."]}}